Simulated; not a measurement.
{"material": "amorphous Ge₄₅Te₅₅", "nominal_atomic_percent": {"Ge": 45.0, "Te": 55.0}, "how_its_cells_were_made": "A learned potential (a NEP) cooled 6 melts of about 100 atoms (starting temperature 1200 K) at 0.7 to 6.3 K/ps, under 0.3 GPa, and another, PET-MAD, annealed them. VASP, in r²SCAN+rVV10 without spin, then relaxed each glass's atoms and volume at 0 K. The melts were cooled under a load, which was chosen to bring six trial glasses near their measured densities. So fast a quench leaves more disorder than a real glass has, and the composition may really crystallise or unmix.", "cell": "Number 5 of 6. One cell's values scatter about the glass's.", "atoms_in_the_cell": {"Ge": 45, "Te": 55}, "structure": {"method": "A learned potential's quench, last relaxed in r²SCAN+rVV10 by our DFT code.", "cubic_cell_side_angstrom": 14.55, "positions_angstrom": {"Ge": [[1.82, 6.31, 0.19], [7.86, 3.49, 8.46], [7.62, 1.32, 1.4], [13.9, 12.51, 1.78], [1.58, 7.59, 7.75], [8.36, 5.75, 5.43], [13.87, 0.69, 6.9], [14.47, 12.55, 12.33], [11.99, 5.25, 13.11], [3.56, 10.86, 8.62], [11.03, 8.53, 2.62], [2.66, 14.19, 6.64], [4.86, 1.86, 3.67], [11.01, 12.34, 5.99], [10.98, 13.91, 3.7], [8.84, 3.08, 13.41], [5.59, 4.26, 11.67], [14.15, 3.67, 2.6], [12.12, 2.55, 1.64], [11.27, 8.2, 6.45], [3.86, 11.38, 12.67], [0.1, 6.3, 10.8], [5.36, 2.38, 6.16], [5.81, 14.21, 8.39], [3.12, 9.24, 4.6], [14.2, 13.55, 9.99], [7.97, 8.87, 1.33], [8.84, 10.61, 8.89], [13.88, 10.56, 5.16], [2.07, 3.65, 5.85], [5.46, 4.18, 1.04], [12.37, 0.7, 14.46], [1.49, 7.67, 3.42], [5.77, 0.14, 12.75], [7.59, 9.84, 5.11], [6.39, 12.21, 1.26], [1.85, 10.95, 1.19], [3.11, 4.78, 1.63], [2.18, 6.0, 12.28], [9.48, 5.94, 8.82], [11.67, 12.8, 9.89], [5.95, 12.97, 10.61], [11.99, 8.92, 10.48], [9.19, 10.96, 12.79], [12.29, 2.74, 10.63]], "Te": [[0.87, 8.87, 9.87], [8.49, 7.97, 7.13], [3.16, 8.47, 0.97], [1.81, 5.09, 8.27], [0.33, 14.55, 14.03], [13.39, 9.77, 2.52], [13.64, 14.22, 3.87], [6.49, 7.25, 2.91], [3.83, 1.5, 8.27], [11.29, 0.08, 7.57], [6.97, 2.07, 11.11], [1.32, 10.45, 13.04], [9.94, 4.8, 11.54], [2.42, 0.77, 4.25], [13.94, 3.63, 12.58], [14.45, 7.86, 5.75], [10.18, 8.18, 0.1], [3.99, 8.49, 7.02], [11.07, 0.86, 12.23], [4.68, 12.51, 6.62], [6.64, 14.41, 3.53], [10.04, 4.04, 6.84], [3.19, 13.26, 10.8], [6.93, 5.28, 13.73], [10.33, 1.93, 3.4], [9.28, 10.54, 3.06], [0.51, 12.72, 7.58], [11.77, 10.71, 8.23], [7.94, 13.82, 14.13], [5.45, 6.33, 10.07], [10.65, 4.55, 0.72], [5.93, 4.82, 6.98], [3.17, 3.55, 12.22], [0.09, 1.52, 9.61], [5.02, 1.71, 0.44], [1.82, 11.51, 4.49], [7.28, 4.4, 2.91], [14.06, 6.06, 1.43], [9.29, 8.73, 11.21], [3.23, 5.64, 4.15], [11.05, 6.44, 4.24], [13.09, 7.6, 12.8], [12.07, 6.69, 8.63], [9.0, 12.91, 10.52], [11.29, 13.08, 1.04], [5.27, 10.12, 3.36], [3.8, 12.85, 0.48], [8.32, 12.08, 6.47], [14.02, 3.84, 5.2], [5.96, 10.41, 9.81], [1.7, 2.55, 1.56], [12.2, 11.35, 12.38], [7.58, 1.1, 7.02], [6.61, 10.02, 13.95], [4.29, 7.58, 12.29]]}}, "density": {"method": "The volume that VASP's r²SCAN+rVV10 gave after the learned potential's quench.", "known_error": "It was about 4% under the measured density in 32 chalcogenide glasses and films.", "g_per_cm3": 5.55}, "thermal_conductivity": {"method": "Calculated by the harmonic theory of Allen and Feldman, in r²SCAN+rVV10 without spin, by our plane-wave PAW DFT code. That relaxed the cell's atoms again at its volume, to 0.003 eV/Å, and found its force constants by perturbation theory, at 300 eV and Γ. They were interpolated to 4×4×4 wavevectors. The long-ranged forces of the Born charges are left out in this cell, where the filled and empty levels at that k-point, which may be a defect's, lie within 0.5 eV, and the levels there are smeared by 0.05 eV. A mode's diffusivity sums its couplings to the others by the heat flux, and we gave that sum's delta function a Gaussian's standard deviation of 0.3 meV, which is four spacings of the lower half of the modes. The modes have Bose–Einstein statistics, and the structure is frozen at every temperature. Anharmonicity, the long free paths of sound waves, any electrons' heat and a film's interfaces are left out.", "known_error": "It usually reads low, and it failed its check on changes. For about 35 chalcogenide glasses and films at room temperature, it gave a median of about 0.75 of the measured value, and 0.6 to 1.15 for eight in ten. Most bulk selenides read about 0.7, as did Ge₂Sb₂Te₅, the best-measured film, while one laboratory's films and two Te-rich glasses mostly read high. It followed the changes among bulk Ge–Ga–Se glasses, but among like tellurides it did worse than assuming none. Other temperatures are unchecked, and many such glasses soften or crystallise below 600 K.", "at_300_k_w_per_m_k": 0.162, "along_x_y_and_z_at_300_k_w_per_m_k": [0.168, 0.148, 0.17], "by_temperature_w_per_m_k": {"100 K": 0.151, "150 K": 0.157, "200 K": 0.16, "250 K": 0.161, "300 K": 0.162, "400 K": 0.163, "500 K": 0.163, "600 K": 0.163}}, "notes_on_the_results": {"remarks": ["4 of the 6 melts showed Bragg peaks at first, and ended amorphous only when cooled again, faster."]}, "run_times": ["r²SCAN+rVV10 relaxation, perturbation theory and Allen–Feldman sums in our DFT code (100 atoms): 1,051 s on 16 vCPUs (AMD EPYC)."]}